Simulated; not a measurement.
{"formula": "Dy3GaS6", "space_group": "Cmc2_1", "property": "surface energy and band edges", "of": {"face": "(2 2 1)", "terminations": ["half a plane of S, with 2 S at 0.55 Å beneath it as cut", "half a plane of S, with S at 0.34 Å, S at 0.65 Å and S at 0.76 Å beneath it as cut"]}, "method": {"name": "r²SCAN on a slab", "program": "our DFT code"}, "notes": ["The cut leaves half of one plane on each side, and a face that ends in a whole plane can have very different values.", "The cut breaks 10.4 Dy–S (2.67 to 3.02 Å) and 1.2 Ga–S (2.26 to 2.28 Å) bonds per nm², for the two new faces together.", "The slab's two sides differ, so its energy and stress are their means, and any pair of numbers is in the order of the terminations.", "The slab is bare and stoichiometric. A learned potential (PET-OMat) chose its cut.", "The remaining notes are on the crystal's structure and ground state.", "Dy is calculated as trivalent, with its 4f electrons held in the core, so their moment and levels are left out. Its PAW file is pslibrary's, regenerated with an added f projector that was set by agreement with VASP.", "The gap in r²SCAN is usually too narrow, but the 4f levels that are left out, above all Pr's and Tb's, can really lie inside a wide gap, and make the real one narrower still."], "caution": "Some of these results are doubtful; see the notes after them.", "values": {"mean_surface_energy_J_per_m2": null, "ionisation_energy_eV": null, "electron_affinity_eV": null}, "structure": {"cell": {"a": 10.668, "b": 13.246, "c": 6.44}, "sites": [["Dy", "4a", 0, 0.0981, 0], ["Dy", "8b", 0.1847, 0.4005, 0.0896], ["Ga", "4a", 0, 0.2992, 0.626], ["S", "4a", 0, 0.2825, 0.2764], ["S", "4a", 0, 0.4593, 0.7704], ["S", "8b", 0.1626, 0.0303, 0.2937], ["S", "8b", 0.1653, 0.2331, 0.8041]], "relaxed_in": "r²SCAN", "starting_structure": "a calculated one from the Materials Project", "slab": {"atoms": 200, "thickness_A": 17.5, "surface_cell": {"a": 15.43, "b": 17.01, "gamma": 96.7}}}, "ground_state": {"method": "r²SCAN", "program": "our DFT code", "energy_above_hull_meV_per_atom": 0, "magnetic_order_without_4f_moments": "none"}, "notes_on_the_results": {"notes": ["As cut, the slab has an electric field inside, from a polar cut or from charge that passes between its sides, and it wasn't relaxed. Another termination of this face needn't have one. Such a field tilts a slab's levels, and makes its energy depend on its thickness. So its figures are unreliable, and none is given as a value."], "on_the_method": {"known_error": "None applies, since it gives no value."}}, "run_times": {"this_property": ["The learned potential PET-OMat, first guess at the structure, which DFT may not use (20 atoms): 9 s on 4 vCPUs (AMD EPYC).", "The learned potential PET-OMat, screening and relaxations of candidate slabs, 4 runs (at most 128 atoms): from 52 s (1 face) to 7.1 min (13 faces) on 16 vCPUs, summing to 13 min.", "Our DFT code, r²SCAN relaxation in a fixed cell, 6 runs (6 k-points, cell with vacuum): from 19 s (40 atoms, 5 steps) to 47 s (60 atoms, 7 steps) on 16 vCPUs (AMD EPYC), summing to 3.0 min.", "Our DFT code, r²SCAN single point, 12 runs: from 19 s (40 atoms, 12 k-points, cell with vacuum) to 7.3 min (200 atoms, 4 k-points, cell with vacuum) on 16 vCPUs (AMD EPYC), summing to 24 min.", "Our DFT code, r²SCAN single point, 8 runs: from 23 s (20 atoms, 24 k-points) to 59 s (40 atoms, 8 k-points, cell with vacuum) on 4 vCPUs (AMD EPYC), summing to 5.0 min.", "Our DFT code, r²SCAN single point (200 atoms, 16 k-points, cell with vacuum): 17 min on 32 vCPUs (Intel Xeon).", "Our DFT code, r²SCAN single point with band energies, 3 runs (60 atoms, cell with vacuum): from 68 s to 95 s (both of those: 12 k-points, bands at 16 k-points) on 16 vCPUs (AMD EPYC), summing to 4.0 min.", "Our DFT code, r²SCAN single point with band energies, 2 runs (20 atoms, bands at 1 k-point): 18 s (16 k-points) and 26 s (36 k-points) on 4 vCPUs (AMD EPYC).", "Our DFT code, HSE06 single point with band energies (20 atoms, 36 k-points, bands at 3 k-points): 5.3 min on 16 vCPUs (AMD EPYC).", "Our DFT code, HSE06 single point, 3 runs (40 atoms, 4 k-points, cell with vacuum): 11 to 15 min each on 16 vCPUs (AMD EPYC), summing to 38 min.", "Together these used 33 vCPU-hours.", "These runs were for 6 cuts of its faces together."]}}